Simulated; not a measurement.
{"formula": "ZrPdAl", "space_group": "Cmcm", "property": "electric field gradients and quadrupole couplings", "method": {"name": "r²SCAN", "program": "our DFT code", "known_error": "In our tests on 74 crystals, 83 quadrupole couplings of various elements lay typically 10% from the measured ones, and within 25% four times in five, though small ones can be far off."}, "notes": ["The gradients are for atoms at rest. Vzz is the tensor's principal value of largest size. A coupling is the size of eQVzz/h, for the isotope's tabulated quadrupole moment Q (Stone, IAEA, INDC(NDS)-0833, 2021).", "The gradient at Pd is what is left of large parts that cancel. In our repeats of gradients over 0.3 × 10²¹ V/m² that passed our other checks, our DFT code's and VASP's sizes differed by over a quarter at 3 of 36 sites of Pd and 12 of 55 of Pt."], "caution": "Some of these results are doubtful; see the notes after them.", "values": {"sites": {"Zr": {"Vzz_1e21_V_per_m2": -1.85, "asymmetry": 0.66, "isotope": "91Zr", "quadrupole_coupling_size_MHz": 7.89, "highest_NQR_line_MHz": 2.21}, "Pd": {"Vzz_1e21_V_per_m2": -6.69, "asymmetry": 0.06, "isotope": "105Pd", "quadrupole_coupling_size_MHz": 107, "highest_NQR_line_MHz": 32.0}, "Al": {"Vzz_1e21_V_per_m2": -1.02, "asymmetry": 0.74, "Vzz_axis": "along a", "isotope": "27Al", "quadrupole_coupling_size_MHz": 3.63, "highest_NQR_line_MHz": 1.0}}}, "structure": {"cell": {"a": 4.17, "b": 9.524, "c": 5.34}, "sites": [["Zr", "4c", 0, 0.2965, 0.25], ["Pd", "4c", 0, 0.5946, 0.25], ["Al", "4a", 0, 0, 0]], "relaxed_in": "r²SCAN", "starting_structure": "a calculated one from the Alexandria database"}, "ground_state": {"method": "r²SCAN", "program": "our DFT code", "energy_above_hull_meV_per_atom": 51, "magnetic_order": "none"}, "notes_on_the_results": {"notes": ["By Löwdin's projections, Al's p orbital along the axis of Vzz holds 0.91 electrons, and the two across it 0.84 each on average. These counts move charge from anions to cations, so they compare only between sites with like neighbours, and to about 0.03 electron. In our tests an imbalance of under 0.2 electron followed the gradient poorly.", "At Zr and Pd, a coarser mesh of k-points may change the gradient by up to a quarter, or by 0.04 × 10²¹ V/m² where it is small.", "The remaining notes are on the crystal's structure and ground state.", "The crystal lies 51 meV per atom above another structure of this formula, one built by analogy with a form of ZrPtAl, in space group P-62c."]}, "run_times": {"this_property": ["Our DFT code, r²SCAN single point with electric field gradients (6 atoms, 3,960 k-points): 22 s on 16 vCPUs (Intel Xeon).", "Our DFT code, r²SCAN single point with electric field gradients (6 atoms, 1,764 k-points): 26 s on 4 vCPUs (Intel Xeon).", "Our DFT code, r²SCAN single point (6 atoms, 960 k-points): 27 s on 4 vCPUs (Intel Xeon).", "Together these used 9.4 vCPU-minutes."]}}